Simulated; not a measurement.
{"formula": "TiFeIrAl", "space_group": "F-43m", "property": "electronic permittivity and Born charges", "method": {"name": "HSE06 perturbation theory, with the ions held, on the structure from r²SCAN", "program": "dft", "known_error": "In our tests of HSE06 on 19 crystals without moments, the electronic permittivity was typically 2% from the measured one, and at worst 35% too low."}, "notes": ["The indices and the reflectance, at normal incidence, hold well below the gap and above the vibrations, and the polarisability is by Clausius and Mossotti's relation.", "The structure's stability wasn't tested in HSE06.", "The values leave out spin–orbit coupling.", "The remaining notes are on the crystal's structure and ground state.", "In an intermetallic compound, boride, carbide or silicide of a transition metal, the gap in r²SCAN can be too wide as well as too narrow."], "caution": "Some of these results are doubtful; see the notes after them.", "values": {"electronic_permittivity": 19.3, "refractive_index": 4.39, "principal_refractive_indices": [4.391, 4.391, 4.391], "birefringence": 0.0, "reflectance_below_the_gap": 0.396, "electronic_polarisability_Å3_per_formula_unit": 10.8, "electronic_permittivity_tensor": [[19.3, 0, 0], [0, 19.3, 0], [0, 0, 19.3]], "born_charges_e": [{"site": "Ti", "mean": 5.1}, {"site": "Fe", "mean": -2.88}, {"site": "Ir", "mean": -5.11}, {"site": "Al", "mean": 2.89}]}, "structure": {"cell": {"a": 5.946}, "sites": [["Ti", "4a", 0, 0, 0], ["Fe", "4c", 0.25, 0.25, 0.25], ["Ir", "4d", 0.75, 0.75, 0.75], ["Al", "4b", 0.5, 0.5, 0.5]], "relaxed_in": "r²SCAN", "starting_structure": "a calculated one from the Open Quantum Materials Database"}, "ground_state": {"method": "r²SCAN", "program": "dft", "energy_above_hull_meV_per_atom": 0, "magnetic_order": "none"}, "notes_on_the_results": {"notes": ["Where the gap without exact exchange is narrow or closed, as it is here, HSE06's electronic permittivity can be far off."]}, "run_times": {"this_property": ["HSE06 single point (4 atoms, 5×5×5 k-mesh): 8 s on 16 vCPUs (AMD EPYC).", "HSE06 DFPT permittivity and Born charges with their ground state (4 atoms, 5×5×5 k-mesh, further k-points of its own for the field's response): 27 s on 16 vCPUs (AMD EPYC).", "Together these used 9.3 vCPU-minutes."]}}